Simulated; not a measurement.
{"formula": "Ba2Bi2Se5", "space_group": "P-3m1", "property": "refractive index and optical absorption", "method": {"name": "r²SCAN with spin–orbit coupling, by independent particles, with the shift that would give HSE06's gap without the coupling, and without excitons, local fields or phonons", "program": "dft", "known_error": "In our tests it missed 15 measured gaps of compounds of Tl, Pb or Bi by 0.4 eV on average, mostly too low, and eight refractive indices were 4% too high."}, "notes": ["Each transition is smeared by 0.1 eV, which limits how well an onset is placed.", "The remaining notes are on the crystal's structure and ground state.", "The ground state's two gaps alone don't show whether spin–orbit coupling has inverted the bands.", "Without spin–orbit coupling, the gap in r²SCAN+rVV10 of a compound of Pb, Bi or Po can be far wider than the real one, as it is in PbTe and Bi₂Te₃.", "With spin–orbit coupling a gap in r²SCAN+rVV10 is usually too narrow, unless the bands are inverted, so it needn't be nearer the real one than the gap without."], "caution": "Some of these results are doubtful; see the notes after them.", "structure": {"cell": {"a": 4.377, "c": 17.277}, "sites": [["Ba", "2d", "1/3", "2/3", 0.1169], ["Bi", "2c", 0, 0, 0.3412], ["Se", "1a", 0, 0, 0], ["Se", "2d", "1/3", "2/3", 0.4234], ["Se", "2d", "1/3", "2/3", 0.7673]], "relaxed_in": "r²SCAN+rVV10", "starting_structure": "a calculated one from the Open Quantum Materials Database"}, "values": {"refractive_index_at_long_wavelengths": 3.38, "electronic_permittivity": 11.4, "refractive_index_at_589_nm": 3.75, "refractive_index_at_589_nm_by_polarisation": {"across c": 3.83, "along c": 3.62}, "birefringence_at_long_wavelengths": 0.461, "birefringence_at_589_nm": 0.213, "abbe_number": null, "onset_of_direct_absorption_at_1_per_μm_eV": 0.57, "onset_above_band_gap_eV": 0.04, "onset_of_direct_absorption_at_10_per_μm_eV": 1.65, "direct_absorption_at_589_nm_per_μm": 20, "efficiency_of_an_ideal_solar_cell_0.5_μm_thick_by_direct_absorption_percent": 15.0}, "ground_state": {"method": "r²SCAN+rVV10", "program": "dft", "energy_above_hull_meV_per_atom": 97, "magnetic_order": "none"}, "notes_on_the_results": {"notes": ["Every transition is moved up by 0.27 eV, which without the coupling would make the least direct gap 1.06 eV, as in HSE06. The coupling narrows r²SCAN's least direct gap by 0.53 eV, to 0.26 eV, which the shift makes 0.53 eV. It narrows r²SCAN's band gap by 0.53 eV, and the same change turns the 1.06 eV in HSE06 into 0.53 eV.", "Some polarisation reaches 1 per μm at 0.54 eV, and at 0.95 eV all of them do, a spread of 0.41 eV. By axis, it is first reached at 0.54 eV across c and 0.95 eV along c.", "Up to 8 eV, the mean ε₂, smoothed by 0.1 eV, has peaks of 12 at 2.9 eV and 11 at 4.5 eV.", "Light of 589 nm lies above the direct gap, so the index there is the real part of a complex one, which we haven't tested and which can change fast with the wavelength. The mean index doesn't rise from 656 nm to 486, where it is 3.70 and 3.67, so it has no Abbe number.", "Sunlight (AM1.5G) offers 65.7 mA/cm² above the band gap of 0.53 eV, of which a film 500 nm thick on a mirror, with no reflection at its front, absorbs 60.7. With only the radiative loss of a perfect absorber with that gap, a film's efficiency would be 15.0%. That is as uncertain as the absorption near the edge.", "Without the coupling, by the same functional and shift, absorption would reach 1 per μm at 1.70 eV, which is 0.64 eV above its band gap of 1.06 eV; the spread between polarisations would be 0.32 eV; at 589 nm the absorption would be 3.7 per μm and the index 3.89; a film's efficiency would be 19.6%.", "Local fields would lower the index and the absorption most for light polarised perpendicular to its layers. In our tests on four layered semiconductors, that index less the one within the layers was 0.2 to 0.6 too high, so a large birefringence may be half the real one, and a small one many times too small or of the wrong sign. The shift exceeds the unshifted direct gap with the coupling, so the strength of the absorption near the edge is uncertain."]}, "run_times": {"this_property": ["r²SCAN single point, 2 runs (9 atoms): 6 s (36 k-points) and 13 s (225 k-points) on 4 vCPUs (AMD EPYC).", "r²SCAN single point with band energies, 2 runs (9 atoms, 98 k-points): 8 s (bands at 5 k-points) and 25 s (bands at 69 k-points) on 4 vCPUs.", "HSE06 single point (9 atoms, 72 k-points): 17 s on 16 vCPUs (AMD EPYC).", "r²SCAN+SOC single point with band energies (9 atoms, 72 k-points, with a search for the band edges over many further k-points): 8 s on 16 vCPUs (AMD EPYC).", "r²SCAN+SOC ground state and band symmetries (9 atoms, 72 k-points): 48 s on 16 vCPUs (AMD EPYC).", "r²SCAN+SOC single point with independent-particle optics (9 atoms, 144 k-points, 3,888-point k-mesh for the optics, 252 bands): 8.9 min on 16 vCPUs (AMD EPYC).", "r²SCAN single point with independent-particle optics (9 atoms, 144 k-points, 3,888-point k-mesh for the optics, 126 bands): 52 s on 16 vCPUs (AMD EPYC).", "r²SCAN single point with independent-particle optics (9 atoms, 144 k-points, 126 bands, k·p interpolation between the k-points): 56 s on 4 vCPUs (AMD EPYC).", "Together these used 3.1 vCPU-hours."]}}